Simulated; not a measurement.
{"formula": "Cs2Ac2ZrSe6", "space_group": "C2/m", "property": "point defect", "of": {"defect": "N on Se's site", "site": ["Se", "4i", 0.2288, 0, 0.3124]}, "method": {"name": "DD-RSH-CAM supercell at one k-point, with the atoms held where r²SCAN+rVV10 left them after a search in PBEsol, and corrected for its size", "program": "VASP 6.6.1, with our DFT code for the band gap and the permittivities, and pydefect 0.10.1 for the correction", "known_error": "Four deep acceptors' levels were 0.4 to 1.2 eV deeper than measured."}, "notes": ["Charges from +3 to −1 were calculated, in a supercell of 55 atoms whose images lie 12.9 Å apart. There, at one mean-value k-point, away from Γ, VASP relaxed 21 defect structures with PBEsol, and then, with r²SCAN+rVV10, the best at each charge that the defect held. A relaxation stops, often at its first step in the second functional, once it is predicted to gain under 4 meV more in the first or 8 meV in the second, and that gain is counted. One that runs out of steps may have up to 50 meV left. The size correction (after Kumagai and Oba) uses a static permittivity of 6.8 to 16.9 by axis. Of two sites it is on the one that is lowest at a charge of −1, by 0.01 eV in PBEsol. Its other charges were started only there, and on another site its levels may differ.", "The remaining notes are on the crystal's structure and ground state.", "The gap in r²SCAN+rVV10 is typically 20 to 30% too narrow, by our tests.", "With spin–orbit coupling a gap in r²SCAN+rVV10 is usually too narrow, so it needn't be nearer the real one than the gap without."], "caution": "Some of these results are doubtful; see the notes after them.", "structure": {"cell": {"a": 7.598, "b": 12.943, "c": 8.81, "beta": 107.26}, "sites": [["Cs", "4g", 0, 0.174, 0], ["Ac", "4h", 0, 0.334, 0.5], ["Zr", "2c", 0, 0, 0.5], ["Se", "4i", 0.2288, 0, 0.3124], ["Se", "8j", 0.2149, 0.149, 0.6884]], "relaxed_in": "r²SCAN+rVV10", "starting_structure": "a calculated one from the Alexandria database"}, "values": {"host_band_gap_eV": 3.37, "stable_charges": [2, 1, -1], "transition_levels": [{"charges": "+2/+1", "above_valence_band_eV": 0.94, "below_conduction_band_eV": 2.43}, {"charges": "+1/-1", "above_valence_band_eV": 1.19, "below_conduction_band_eV": 2.18}]}, "ground_state": {"method": "r²SCAN+rVV10", "program": "our DFT code", "energy_above_hull_meV_per_atom": 68, "magnetic_order": "none"}, "notes_on_the_results": {"notes": ["VASP then ran DD-RSH-CAM on five of the defect's structures and on the perfect cell, with the atoms held. Those are the states that were stable in r²SCAN or might become so, and the hybrid hasn't tested any other charge. The valence-band top is the perfect cell's highest level, moved by r²SCAN's step from its k-point to the true top, and the gap of 3.4 eV is DD-RSH-CAM's by our DFT code. These values leave out spin–orbit coupling, which narrows the ground state's gap by 0.14 eV. DD-RSH-CAM's share of exact exchange falls from 100% at short range to 20% at long range, which is the inverse of the crystal's electronic permittivity, and is half way between at 0.4 Å. Where a band edge is made of d levels whose shell isn't full, DD-RSH-CAM's gap can be far too wide: by 1 to 3 eV in the monoxides from MnO to NiO (Liu et al., 2020, J. Phys.: Condens. Matter 32, 015502). In our tests it is 0.7 eV too wide in TiO₂, whose shell is empty, and in LiCoO₂, whose cobalt has no moment, it is 6.5 eV where HSE06 gives 4.2.", "As the Fermi level rises through the gap, the defect's charge goes from +2 to +1, then −1. (+2/+1) lies 0.94 eV above the valence-band top and 2.43 eV below the conduction-band bottom. (+1/−1) lies 1.19 eV above the valence-band top and 2.18 eV below the conduction-band bottom. It takes more than one electron at once (negative U), and there the charge 0 lies 0.31 eV higher.", "Counting from the valence-band top, the study from r²SCAN+rVV10's energies, in HSE06's gap of 2.7 eV, has (+2/+1) at 0.31 eV; (+1/0) unsettled at 0.47 eV; (0/−1) at 0.73 eV. That puts (+2/+1) 2.38 eV and (0/−1) 1.95 eV below HSE06's conduction-band bottom. That study's energy at a charge of 0 isn't plain r²SCAN's, whose self-interaction tends to spread a carrier. The trapped hole's energy is taken from its orbital, as calculated in the same structure without that carrier.", "At a charge of −1, it has 1 Zr at 1.96 Å and 2 Ac at 2.50 Å, where Se had 1 Zr at 2.73 Å, 2 Ac at 3.09 Å and 2 Cs at 3.58 Å (of which 2 Cs are now 4.25 to 4.28 Å away), and lies 0.9 Å off the site. At a charge of +1, it has 1 Se at 1.99 Å, 1 Zr at 2.10 Å and 2 Ac at 2.64 to 2.90 Å, where Se had 1 Zr at 2.73 Å, 2 Ac at 3.09 Å and 2 Cs at 3.58 Å (of which 2 Cs are now 4.70 to 5.20 Å away), and lies 1.7 Å off the site. At a charge of +2, with one unpaired electron and 67% of the atoms' spin on one N, it has 1 Se at 1.88 Å, 1 Zr at 2.14 Å and 1 Ac at 2.61 Å, where Se had 1 Zr at 2.73 Å, 2 Ac at 3.09 Å and 2 Cs at 3.58 Å (of which 2 Cs are now 4.56 to 5.53 Å away and 1 Ac is now 3.96 Å away), and lies 2.0 Å off the site.", "At a charge of +2, DD-RSH-CAM leaves a force of 0.9 eV/Å, net of any in the perfect cell, on an atom, so that state might gain up to some tenths of an eV by relaxing. With self-interaction taken out, the study in r²SCAN traps a hole 0.73 eV from the valence-band top, at a charge of 0. Methods can differ by half an eV or more on such a carrier, even on one structure.", "At a charge of +2 it has moved so far that it is really an interstitial beside a vacancy. Only the nearest neighbours are listed, so longer bonds may be left out.", "In the study in r²SCAN, the last hole at a charge of +2 is bound hardly more deeply, if at all, than one that traps itself in the perfect crystal, which gains 0.20 eV with its self-interaction avoided. So it may belong or pass to the host, and that charge may not be stable."]}, "run_times": {"this_property": ["Our DFT code, r²SCAN DFPT permittivity and Born charges with their ground state (11 atoms, 45 k-points, 144-point k-mesh for the field's response in a reduced basis): 6.9 min on 16 vCPUs (Intel Xeon).", "Our DFT code, RPA@r²SCAN dielectric matrix at one q-point with its ground state (11 atoms, 1 k-point, 1,726 empty bands, 150 eV screening cutoff): 46 s on 16 vCPUs (Intel Xeon).", "Our DFT code, DD-RSH-CAM single point (11 atoms, 3×3×3 k-mesh): 2.6 min on 16 vCPUs (AMD EPYC).", "Our DFT code, DD-RSH-CAM's screened stand-in single point with band energies (11 atoms, 3×3×3 k-mesh, bands at 2 k-points): 2.5 min on 32 vCPUs (Intel Xeon).", "Our DFT code, r²SCAN single point, 2 runs (11 atoms): 26 s (3×3×3 k-mesh) and 26 s (100 k-points) on 4 vCPUs.", "Our DFT code, r²SCAN single point with band energies (11 atoms, 3×3×3 k-mesh, bands at 77 k-points): 9 s on 16 vCPUs (AMD EPYC).", "Our DFT code, r²SCAN single point with band energies, 2 runs (11 atoms): 16 s (3×3×3 k-mesh, bands at 10 k-points) and 47 s (48 k-points, bands at 4 k-points) on 4 vCPUs.", "Our DFT code, HSE06 single point with band energies (11 atoms, 3×3×3 k-mesh, bands at 3 k-points): 99 s on 32 vCPUs (AMD EPYC).", "Our DFT code, r²SCAN DFPT Γ-point phonons, permittivity and Born charges with their ground state (11 atoms, 45 k-points, 144-point k-mesh for the field's response in a reduced basis): 19 min on 16 vCPUs (Intel Xeon).", "pydefect, finite-size charge corrections, 29 runs: 2 to 3 s each on 4 vCPUs, summing to 69 s.", "Its runs, timed or not, include those on the perfect crystal, and the semilocal search for the defect's structures."]}}